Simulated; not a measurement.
{"formula": "Sr2CaP4", "space_group": "Fdd2", "property": "large polarons", "method": {"name": "r²SCAN+rVV10, by Fröhlich's model and Feynman's solution of it, from the band masses, the Born charges and the vibrations at Γ, with the response to a field in r²SCAN", "program": "dft", "known_error": "In our tests on six simple semiconductors and halides, the electrons' coupling lay within 20% of the value that follows from measurements in five (listed by Devreese, arXiv:cond-mat/0004497) and was half of it in CuCl (whose measured phonon we took from memory), and holes, edges of d or f bands and compounds of Pb, Bi or Po weren't tested."}, "notes": ["Masses are in electron masses, at the polar phonons' energy from each band edge, and α is the Fröhlich coupling. The model leaves out short-range forces, which can trap a carrier whatever its α.", "Here k is in the reciprocal vectors of the cell that is given."], "caution": "Some of these results are doubtful; see the notes after them.", "values": {"electron_frohlich_coupling": null, "electron_polaron_binding_meV": null, "electron_polaron_mass_m_e": null, "hole_frohlich_coupling": 1.49, "hole_polaron_binding_meV": 41, "hole_polaron_mass_m_e": 2.0, "mean_longitudinal_polar_phonon_meV": 27}, "structure": {"cell": {"a": 14.197, "b": 17.255, "c": 5.632}, "sites": [["Sr", "16b", 0.0023, 0.1688, 0], ["Ca", "8a", 0, 0, 0.4885], ["P", "16b", 0.0799, 0.4991, 0.4914], ["P", "16b", 0.0958, 0.1724, 0.5006]], "relaxed_in": "r²SCAN+rVV10", "starting_structure": "a calculated one, made by putting other elements into a structure from the Materials Project or the Crystallography Open Database and relaxing it with the learned potential PET-OMat"}, "ground_state": {"method": "r²SCAN+rVV10", "program": "dft", "energy_above_hull_meV_per_atom": 14, "magnetic_order": "none"}, "notes_on_the_results": {"notes": ["ε∞ is 8.52 and ε₀ is 15.8, and 1/ε∞ − 1/ε₀, as a mean over directions, is 0.0538. The longitudinal polar modes that screen most lie between 12 and 34 meV.", "Electrons, at Γ: the conductivity mass is 0.46, and α uses ⟨√m⟩² = 0.51. Summed over the polar modes, α is 0.88, and with a mean phonon of 27 meV the length √(ħ/2mω) is 16.7 Å. The polaron is bound by 23.7 meV, and its mass is 0.55. With the band's anisotropy, the coupling adds to the polaron's mass, to first order, as α = 1.01 would in a round band. By direction and band, the masses run from about 0.28 to 1.8 or more, so one mass stands for them only roughly. None of these numbers for the electrons counts as a value, since in r²SCAN+rVV10 another valley, or a flat stretch of the band, lies within 0.05 eV of their edge, and the model leaves that out.", "Holes, at a point near k = (0, 0, 0.49): the conductivity mass is 1.5, and α uses ⟨√m⟩² = 1.5. Summed over the polar modes, α is 1.49, and with a mean phonon of 27 meV the length √(ħ/2mω) is 9.9 Å. The polaron is bound by 40.6 meV, and its mass is 2.0. At 0.25 Å⁻¹ from this edge the band is still within 0.03 eV of it, where even the heaviest fitted mass would put it 0.08 eV away. So the band is flatter along that way than the model takes it to be, or has another valley there, and these carriers' values are rough. Another valley at Γ, 0.12 eV further from the gap, is left out.", "Each band within 0.12 eV of an edge is calculated out to 0.4 Å⁻¹ from it, and interpolated smoothly between the calculated directions. The conductivity mass is from the carriers' mean squared speed in those bands, by Boltzmann's weights. Their kT is set to two fifths of the phonons' energy, so that a parabolic band's current would be carried at that energy.", "For the coupling and the range of masses, a band is taken as a parabola in each direction, which understates α and the polaron's mass where it flattens further out. Where it doesn't reach the phonons' energy, the parabola is fitted where it comes nearest to that, and is rough. In the coupling, a split-off band counts by its Boltzmann factor at 300 K, or is left out if it's over 0.04 eV away and flat in some direction. A polaron's mass is the conductivity mass times the factor that Feynman's whole solution gives for the ellipsoid that best fits its band.", "With so narrow a calculated gap, ε∞ and a light band's mass can be far off, and the polarons' values with them.", "The remaining notes are on the crystal's structure and ground state.", "At its size, the gap in r²SCAN+rVV10 is typically 20 to 40% too narrow, by our tests, and can be under half the real one."]}, "run_times": {"this_property": ["r²SCAN+rVV10 finite-difference Γ-point phonons with their ground state (14 atoms, 81 k-points): 2.4 min on 16 vCPUs (AMD EPYC).", "r²SCAN DFPT permittivity and Born charges with their ground state (14 atoms, 81 k-points, further k-points of its own for the field's response): 29 s on 16 vCPUs (AMD EPYC).", "r²SCAN+rVV10 single point with band energies, 2 runs (14 atoms, 24 k-points): 11 s (bands at 56 k-points) and 14 s (bands at 106 k-points) on 16 vCPUs (AMD EPYC).", "r²SCAN+rVV10 single point with band energies, 3 runs (14 atoms, 24 k-points): from 7 s to 12 s (both of those: bands at 4 k-points) on 4 vCPUs (AMD EPYC), summing to 29 s.", "Together these used 54 vCPU-minutes."]}}